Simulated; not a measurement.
{"material": "amorphous La₀.₆Y₀.₄O₁.₅ on 4H-SiC", "family": "amorphous insulators on GaN and silicon carbide", "design": {"channel": "4H-SiC", "host": "La", "guest": "Y", "share": 0.4, "nitrogen": 0}, "what": "one periodic stack of amorphous La₀.₆Y₀.₄O₁.₅ and 4H-SiC(0001), with two interfaces", "formula": "La20Y14C120H24O63Si120", "method": "Quenched from the melt with the learned potential PET-MAD, and partly relaxed in r²SCAN with the channel's inner planes held. The barriers use this stack's line-up, HSE06 edges for the channel, and dielectric-dependent PBE0 edges for the vibrating glass. The channel is two mirrored halves, whose backs are capped with hydrogen and face each other across a gap.", "check_against_measurements": {"summary": "Barriers for holes were compared with 18 photoemission values from three groups, mostly of simple oxides on GaN. A change of insulator within one group's values was 0.63 eV off, against 1.03 eV for predicting no change, but among the metal oxides alone it was hardly better than predicting no change. Barriers for electrons failed the same check (1.6 eV off, no better than no change), and oxynitrides, the interface's own dipole and the other properties are unchecked.", "properties": {"barrier for holes": {"bar": "missed, with an error in a change of 0.63 eV, where 0.5 was allowed and predicting no change gives 1.03", "least_change_taken_as_resolved": "0.65 eV"}}, "failed": {"barrier for electrons": "an error in a change of 1.63 eV, against a bar of 0.50 and 1.60 for predicting no change"}}, "known_limit": "Against 12 measured cases on GaN and SiC, ten of this method's conduction edges were within about 0.8 eV, as often high as low. MgO's was about 3 eV too low, and that of an oxide of Al and Ti 1.5 eV too high. So a change in the barrier for electrons between insulators was no better than predicting none.", "caveats": ["By our own rule, a cell is partly crystallised if its cations' strongest Bragg peak is over half a perfect crystal's. Glassy ones have 0.15 to 0.4 of it, and some lie between.", "The hybrid's gaps of these glasses can miss those of real films by about 2 eV either way. Silica's is 9.9 eV against a measured 8.9 (Afanas'ev and Stesmans, 2000), and MgO's barriers on GaN are 2.3 eV for holes and 0.1 for electrons, against a measured 1.2 and 2.8 (Supardan and colleagues, 2019)."], "caution": "Some of these results are doubtful; see the notes after them.", "quench_ps": 13.8, "partly_crystallised": false, "strongest_bragg_peak_of_the_cations": 0.5, "barriers_ev": {"electrons": -0.207, "holes": 2.367}, "r2scan_gap_at_one_k_point_ev": 1.845, "largest_force_left_ev_angstrom": 0.112, "structure_from_learned_potential": {"lattice_angstrom": [[9.228, 5.328, 0.0], [-9.228, 5.328, 0.0], [0.0, 0.0, 45.805]], "sites_fractional": [["Si", 0.9963, 0.4976, 0.5999], ["Si", 0.1685, 0.8339, 0.6], ["Si", 0.9971, 0.9973, 0.5987], ["Si", 0.1661, 0.3392, 0.5973], ["Si", 0.3397, 0.673, 0.5988], ["Si", 0.3313, 0.1696, 0.5993], ["Si", 0.496, 0.5009, 0.5977], ["Si", 0.67, 0.8317, 0.5978], ["Si", 0.5051, 0.0038, 0.5993], ["Si", 0.6641, 0.3354, 0.5981], ["Si", 0.8277, 0.6619, 0.598], ["Si", 0.8348, 0.1646, 0.5983], ["C", 0.1667, 0.6664, 0.5863], ["C", 0.3346, 0.002, 0.5862], ["C", 0.1643, 0.1675, 0.5854], ["C", 0.3326, 0.5039, 0.584], ["C", 0.5042, 0.8377, 0.5848], ["C", 0.4968, 0.3332, 0.5846], ["C", 0.6649, 0.6644, 0.5837], ["C", 0.8344, 0.9993, 0.5842], ["C", 0.6684, 0.1691, 0.5851], ["C", 0.8328, 0.4993, 0.5846], ["C", 0.9995, 0.8312, 0.5857], ["C", 0.998, 0.3341, 0.5845], ["Si", 0.1664, 0.6665, 0.5441], ["Si", 0.3336, 0.0003, 0.544], ["Si", 0.1662, 0.1667, 0.5436], ["Si", 0.3332, 0.501, 0.5431], ["Si", 0.5007, 0.8342, 0.5435], ["Si", 0.4992, 0.3331, 0.5434], ["Si", 0.6663, 0.6661, 0.543], ["Si", 0.8336, 0.9999, 0.5432], ["Si", 0.6668, 0.1669, 0.5436], ["Si", 0.8334, 0.4998, 0.5434], ["Si", 0.9999, 0.8328, 0.5438], ["Si", 0.9994, 0.3337, 0.5434], ["C", 0.1667, 0.5, 0.5297], ["C", 0.3333, 0.8333, 0.5297], ["C", 0.1667, 1.0, 0.5297], ["C", 0.3333, 0.3333, 0.5297], ["C", 0.5, 0.6667, 0.5297], ["C", 0.5, 0.1667, 0.5297], ["C", 0.6667, 0.5, 0.5297], ["C", 0.8333, 0.8333, 0.5297], ["C", 0.6667, 1.0, 0.5297], ["C", 0.8333, 0.3333, 0.5297], ["C", 0.0, 0.6667, 0.5297], ["C", 0.0, 0.1667, 0.5297], ["Si", 0.1667, 0.5, 0.4883], ["Si", 0.3333, 0.8333, 0.4883], ["Si", 0.1667, 1.0, 0.4883], ["Si", 0.3333, 0.3333, 0.4883], ["Si", 0.5, 0.6667, 0.4883], ["Si", 0.5, 0.1667, 0.4883], ["Si", 0.6667, 0.5, 0.4883], ["Si", 0.8333, 0.8333, 0.4883], ["Si", 0.6667, 1.0, 0.4883], ["Si", 0.8333, 0.3333, 0.4883], ["Si", 0.0, 0.6667, 0.4883], ["Si", 0.0, 0.1667, 0.4883], ["C", 0.1667, 0.6667, 0.4746], ["C", 0.3333, 0.0, 0.4746], ["C", 0.1667, 0.1667, 0.4746], ["C", 0.3333, 0.5, 0.4746], ["C", 0.5, 0.8333, 0.4746], ["C", 0.5, 0.3333, 0.4746], ["C", 0.6667, 0.6667, 0.4746], ["C", 0.8333, 0.0, 0.4746], ["C", 0.6667, 0.1667, 0.4746], ["C", 0.8333, 0.5, 0.4746], ["C", 0.0, 0.8333, 0.4746], ["C", 0.0, 0.3333, 0.4746], ["Si", 0.1667, 0.6667, 0.4334], ["Si", 0.3333, 0.0, 0.4334], ["Si", 0.1667, 0.1667, 0.4334], ["Si", 0.3333, 0.5, 0.4334], ["Si", 0.5, 0.8333, 0.4334], ["Si", 0.5, 0.3333, 0.4334], ["Si", 0.6667, 0.6667, 0.4334], ["Si", 0.8333, 0.0, 0.4334], ["Si", 0.6667, 0.1667, 0.4334], ["Si", 0.8333, 0.5, 0.4334], ["Si", 0.0, 0.8333, 0.4334], ["Si", 0.0, 0.3333, 0.4334], ["C", 1.0, 0.5, 0.4198], ["C", 0.1667, 0.8333, 0.4198], ["C", 0.0, 0.0, 0.4198], ["C", 0.1667, 0.3333, 0.4198], ["C", 0.3333, 0.6667, 0.4198], ["C", 0.3333, 0.1667, 0.4198], ["C", 0.5, 0.5, 0.4198], ["C", 0.6667, 0.8333, 0.4198], ["C", 0.5, 1.0, 0.4198], ["C", 0.6667, 0.3333, 0.4198], ["C", 0.8333, 0.6667, 0.4198], ["C", 0.8333, 0.1667, 0.4198], ["Si", 1.0, 0.5, 0.3784], ["Si", 0.1667, 0.8333, 0.3784], ["Si", 0.0, 0.0, 0.3784], ["Si", 0.1667, 0.3333, 0.3784], ["Si", 0.3333, 0.6667, 0.3784], ["Si", 0.3333, 0.1667, 0.3784], ["Si", 0.5, 0.5, 0.3784], ["Si", 0.6667, 0.8333, 0.3784], ["Si", 0.5, 1.0, 0.3784], ["Si", 0.6667, 0.3333, 0.3784], ["Si", 0.8333, 0.6667, 0.3784], ["Si", 0.8333, 0.1667, 0.3784], ["C", 0.1667, 0.6667, 0.3646], ["C", 0.3333, 0.0, 0.3646], ["C", 0.1667, 0.1667, 0.3646], ["C", 0.3333, 0.5, 0.3646], ["C", 0.5, 0.8333, 0.3646], ["C", 0.5, 0.3333, 0.3646], ["C", 0.6667, 0.6667, 0.3646], ["C", 0.8333, 0.0, 0.3646], ["C", 0.6667, 0.1667, 0.3646], ["C", 0.8333, 0.5, 0.3646], ["C", 0.0, 0.8333, 0.3646], ["C", 0.0, 0.3333, 0.3646], ["H", 0.1667, 0.6667, 0.3413], ["H", 0.3333, 0.0, 0.3413], ["H", 0.1667, 0.1667, 0.3413], ["H", 0.3333, 0.5, 0.3413], ["H", 0.5, 0.8333, 0.3413], ["H", 0.5, 0.3333, 0.3413], ["H", 0.6667, 0.6667, 0.3413], ["H", 0.8333, 0.0, 0.3413], ["H", 0.6667, 0.1667, 0.3413], ["H", 0.8333, 0.5, 0.3413], ["H", 0.0, 0.8333, 0.3413], ["H", 0.0, 0.3333, 0.3413], ["Si", 0.0009, 0.501, 0.9991], ["Si", 0.1708, 0.838, 0.0007], ["Si", 0.9941, 0.9927, 0.9999], ["Si", 0.1655, 0.3342, 0.0024], ["Si", 0.3328, 0.6706, 0.9976], ["Si", 0.3264, 0.1669, 0.0007], ["Si", 0.5018, 0.4968, 0.9971], ["Si", 0.6639, 0.8331, 0.9984], ["Si", 0.5004, 0.0099, 0.0002], ["Si", 0.6705, 0.335, 0.9992], ["Si", 0.8378, 0.6672, 0.999], ["Si", 0.8367, 0.165, 0.0002], ["C", 0.167, 0.6671, 0.0135], ["C", 0.3334, 0.0049, 0.0149], ["C", 0.1603, 0.1643, 0.0146], ["C", 0.3369, 0.5028, 0.012], ["C", 0.499, 0.8372, 0.0127], ["C", 0.5001, 0.3321, 0.013], ["C", 0.6668, 0.6657, 0.0121], ["C", 0.8304, 0.9964, 0.014], ["C", 0.6712, 0.1701, 0.0139], ["C", 0.8347, 0.5007, 0.0136], ["C", 0.0007, 0.8322, 0.0143], ["C", 0.0001, 0.3354, 0.0143], ["Si", 0.1668, 0.6665, 0.0545], ["Si", 0.3335, 0.0009, 0.0553], ["Si", 0.1653, 0.1662, 0.0554], ["Si", 0.3342, 0.5008, 0.0542], ["Si", 0.4998, 0.834, 0.0541], ["Si", 0.5004, 0.3335, 0.0543], ["Si", 0.6665, 0.6663, 0.0539], ["Si", 0.8323, 0.9988, 0.0548], ["Si", 0.6675, 0.1673, 0.0548], ["Si", 0.8336, 0.5002, 0.0546], ["Si", 0.9998, 0.8329, 0.0549], ["Si", 0.0002, 0.3339, 0.0552], ["C", 0.1667, 0.5, 0.0686], ["C", 0.3333, 0.8333, 0.0686], ["C", 0.1667, 1.0, 0.0686], ["C", 0.3333, 0.3333, 0.0686], ["C", 0.5, 0.6667, 0.0686], ["C", 0.5, 0.1667, 0.0686], ["C", 0.6667, 0.5, 0.0686], ["C", 0.8333, 0.8333, 0.0686], ["C", 0.6667, 1.0, 0.0686], ["C", 0.8333, 0.3333, 0.0686], ["C", 0.0, 0.6667, 0.0686], ["C", 0.0, 0.1667, 0.0686], ["Si", 0.1667, 0.5, 0.1099], ["Si", 0.3333, 0.8333, 0.1099], ["Si", 0.1667, 1.0, 0.1099], ["Si", 0.3333, 0.3333, 0.1099], ["Si", 0.5, 0.6667, 0.1099], ["Si", 0.5, 0.1667, 0.1099], ["Si", 0.6667, 0.5, 0.1099], ["Si", 0.8333, 0.8333, 0.1099], ["Si", 0.6667, 1.0, 0.1099], ["Si", 0.8333, 0.3333, 0.1099], ["Si", 0.0, 0.6667, 0.1099], ["Si", 0.0, 0.1667, 0.1099], ["C", 0.1667, 0.6667, 0.1237], ["C", 0.3333, 0.0, 0.1237], ["C", 0.1667, 0.1667, 0.1237], ["C", 0.3333, 0.5, 0.1237], ["C", 0.5, 0.8333, 0.1237], ["C", 0.5, 0.3333, 0.1237], ["C", 0.6667, 0.6667, 0.1237], ["C", 0.8333, 0.0, 0.1237], ["C", 0.6667, 0.1667, 0.1237], ["C", 0.8333, 0.5, 0.1237], ["C", 0.0, 0.8333, 0.1237], ["C", 0.0, 0.3333, 0.1237], ["Si", 0.1667, 0.6667, 0.1649], ["Si", 0.3333, 0.0, 0.1649], ["Si", 0.1667, 0.1667, 0.1649], ["Si", 0.3333, 0.5, 0.1649], ["Si", 0.5, 0.8333, 0.1649], ["Si", 0.5, 0.3333, 0.1649], ["Si", 0.6667, 0.6667, 0.1649], ["Si", 0.8333, 0.0, 0.1649], ["Si", 0.6667, 0.1667, 0.1649], ["Si", 0.8333, 0.5, 0.1649], ["Si", 0.0, 0.8333, 0.1649], ["Si", 0.0, 0.3333, 0.1649], ["C", 1.0, 0.5, 0.1785], ["C", 0.1667, 0.8333, 0.1785], ["C", 0.0, 0.0, 0.1785], ["C", 0.1667, 0.3333, 0.1785], ["C", 0.3333, 0.6667, 0.1785], ["C", 0.3333, 0.1667, 0.1785], ["C", 0.5, 0.5, 0.1785], ["C", 0.6667, 0.8333, 0.1785], ["C", 0.5, 1.0, 0.1785], ["C", 0.6667, 0.3333, 0.1785], ["C", 0.8333, 0.6667, 0.1785], ["C", 0.8333, 0.1667, 0.1785], ["Si", 1.0, 0.5, 0.2199], ["Si", 0.1667, 0.8333, 0.2199], ["Si", 0.0, 0.0, 0.2199], ["Si", 0.1667, 0.3333, 0.2199], ["Si", 0.3333, 0.6667, 0.2199], ["Si", 0.3333, 0.1667, 0.2199], ["Si", 0.5, 0.5, 0.2199], ["Si", 0.6667, 0.8333, 0.2199], ["Si", 0.5, 1.0, 0.2199], ["Si", 0.6667, 0.3333, 0.2199], ["Si", 0.8333, 0.6667, 0.2199], ["Si", 0.8333, 0.1667, 0.2199], ["C", 0.1667, 0.6667, 0.2336], ["C", 0.3333, 0.0, 0.2336], ["C", 0.1667, 0.1667, 0.2336], ["C", 0.3333, 0.5, 0.2336], ["C", 0.5, 0.8333, 0.2336], ["C", 0.5, 0.3333, 0.2336], ["C", 0.6667, 0.6667, 0.2336], ["C", 0.8333, 0.0, 0.2336], ["C", 0.6667, 0.1667, 0.2336], ["C", 0.8333, 0.5, 0.2336], ["C", 0.0, 0.8333, 0.2336], ["C", 0.0, 0.3333, 0.2336], ["H", 0.1667, 0.6667, 0.257], ["H", 0.3333, 0.0, 0.257], ["H", 0.1667, 0.1667, 0.257], ["H", 0.3333, 0.5, 0.257], ["H", 0.5, 0.8333, 0.257], ["H", 0.5, 0.3333, 0.257], ["H", 0.6667, 0.6667, 0.257], ["H", 0.8333, 0.0, 0.257], ["H", 0.6667, 0.1667, 0.257], ["H", 0.8333, 0.5, 0.257], ["H", 0.0, 0.8333, 0.257], ["H", 0.0, 0.3333, 0.257], ["Y", 0.9831, 0.808, 0.6618], ["O", 0.7033, 0.8598, 0.79], ["O", 0.1328, 0.7779, 0.7513], ["O", 0.6164, 0.5656, 0.7527], ["Y", 0.7836, 0.3397, 0.7958], ["La", 0.1859, 0.5337, 0.6662], ["O", 0.0498, 0.5399, 0.7097], ["O", 0.8999, 0.7611, 0.8947], ["La", 0.4841, 0.8722, 0.9325], ["La", 0.5624, 0.8521, 0.6686], ["O", 0.5071, 0.4859, 0.9614], ["Y", 0.8997, 0.6012, 0.7371], ["La", 0.6205, 0.5051, 0.6684], ["O", 0.2866, 0.8432, 0.9001], ["O", 0.6804, 0.8261, 0.633], ["O", 0.5001, 0.0375, 0.9654], ["O", 0.3609, 0.1504, 0.8473], ["O", 0.9665, 0.2901, 0.7907], ["Y", 0.3914, 0.1904, 0.7976], ["O", 0.1514, 0.0034, 0.6893], ["La", 0.9899, 0.3006, 0.7328], ["Y", 0.0791, 0.7663, 0.8022], ["O", 0.8511, 0.6693, 0.9635], ["O", 0.8182, 0.3406, 0.8448], ["La", 0.684, 0.668, 0.9302], ["La", 0.2096, 0.4724, 0.8001], ["O", 0.6237, 0.1608, 0.9074], ["Y", 0.8371, 0.308, 0.9336], ["O", 0.66, 0.3436, 0.6337], ["O", 0.9745, 0.0729, 0.8487], ["O", 0.9101, 0.8341, 0.7552], ["O", 0.9948, 0.9893, 0.635], ["Y", 0.0999, 0.1769, 0.9415], ["O", 0.5721, 0.7593, 0.8974], ["O", 0.5688, 0.1249, 0.7915], ["La", 0.5719, 0.1254, 0.733], ["O", 0.0741, 0.1509, 0.7501], ["Y", 0.1441, 0.1795, 0.661], ["La", 0.6909, 0.7948, 0.736], ["La", 0.956, 0.0315, 0.7951], ["O", 0.1721, 0.8392, 0.6364], ["O", 0.2358, 0.4722, 0.8532], ["La", 0.7235, 0.8451, 0.8576], ["O", 0.2893, 0.7311, 0.8051], ["O", 0.2406, 0.5068, 0.7502], ["O", 0.3448, 0.3676, 0.7914], ["La", 0.7763, 0.2718, 0.6654], ["O", 0.8823, 0.5712, 0.7868], ["O", 0.7869, 0.3465, 0.745], ["O", 0.512, 0.6412, 0.6984], ["O", 0.0925, 0.7189, 0.8491], ["Y", 0.8606, 0.5721, 0.8658], ["Y", 0.5204, 0.8967, 0.7962], ["O", 0.9892, 0.9846, 0.9647], ["O", 0.8758, 0.7688, 0.8278], ["La", 0.4383, 0.4155, 0.8566], ["O", 0.3717, 0.168, 0.748], ["O", 0.2306, 0.1651, 0.9042], ["O", 0.334, 0.6801, 0.9625], ["O", 0.1662, 0.3511, 0.633], ["O", 0.8325, 0.6732, 0.697], ["La", 0.0584, 0.7019, 0.9311], ["Y", 0.3594, 0.0276, 0.6655], ["O", 0.487, 0.5012, 0.633], ["O", 0.3027, 0.1732, 0.9657], ["O", 0.6781, 0.3371, 0.9634], ["La", 0.584, 0.1638, 0.8591], ["O", 0.5146, 0.0113, 0.6357], ["O", 0.606, 0.393, 0.819], ["O", 0.5527, 0.9348, 0.8452], ["La", 0.3124, 0.7286, 0.8608], ["La", 0.4762, 0.2441, 0.9317], ["O", 0.5019, 0.8706, 0.7482], ["O", 0.5441, 0.2231, 0.6888], ["O", 0.6133, 0.45, 0.8904], ["O", 0.1633, 0.0002, 0.7966], ["O", 0.1846, 0.8497, 0.966], ["Y", 0.6924, 0.618, 0.7993], ["O", 0.1683, 0.3325, 0.6952], ["O", 0.5563, 0.636, 0.8348], ["O", 0.8377, 0.1578, 0.6339], ["Y", 0.1388, 0.9905, 0.7394], ["O", 0.9442, 0.4865, 0.8989], ["O", 0.8573, 0.17, 0.9653], ["Y", 0.2777, 0.7177, 0.7321], ["O", 0.7477, 0.0971, 0.7032], ["O", 0.8159, 0.6508, 0.6339], ["La", 0.128, 0.9862, 0.8692], ["O", 0.6557, 0.828, 0.9628], ["O", 0.972, 0.2272, 0.911], ["La", 0.3732, 0.397, 0.7376], ["O", 0.9883, 0.486, 0.6361], ["O", 0.9958, 0.4948, 0.9635], ["O", 0.357, 0.6879, 0.6345], ["O", 0.3572, 0.8523, 0.6923], ["La", 0.9989, 0.3009, 0.8663], ["O", 0.3204, 0.1716, 0.6356]]}, "structure_after_r2scan": {"lattice_angstrom": [[9.228, 5.328, 0.0], [-9.228, 5.328, 0.0], [0.0, 0.0, 45.805]], "sites_fractional": [["Si", 0.9995, 0.4981, 0.5997], ["Si", 0.1699, 0.8331, 0.5996], ["Si", 0.9972, 0.996, 0.5987], ["Si", 0.1651, 0.3356, 0.5971], ["Si", 0.3407, 0.6728, 0.5984], ["Si", 0.3332, 0.1683, 0.5987], ["Si", 0.4954, 0.4988, 0.5975], ["Si", 0.6703, 0.8299, 0.5974], ["Si", 0.5046, 0.0019, 0.5986], ["Si", 0.6657, 0.3346, 0.598], ["Si", 0.8282, 0.6608, 0.5978], ["Si", 0.8331, 0.1634, 0.5984], ["C", 0.168, 0.6664, 0.5859], ["C", 0.3349, 0.0008, 0.5857], ["C", 0.1651, 0.1658, 0.5853], ["C", 0.3318, 0.5019, 0.5841], ["C", 0.505, 0.8365, 0.5844], ["C", 0.4983, 0.3326, 0.5845], ["C", 0.6647, 0.6625, 0.5836], ["C", 0.8347, 0.9988, 0.5843], ["C", 0.668, 0.1681, 0.5848], ["C", 0.8344, 0.4988, 0.5846], ["C", 0.9999, 0.8305, 0.5857], ["C", 0.9978, 0.3324, 0.5846], ["Si", 0.1666, 0.6663, 0.544], ["Si", 0.3337, 0.0001, 0.5438], ["Si", 0.1661, 0.1662, 0.5436], ["Si", 0.333, 0.5006, 0.5432], ["Si", 0.501, 0.834, 0.5433], ["Si", 0.4996, 0.3329, 0.5434], ["Si", 0.6661, 0.6656, 0.543], ["Si", 0.8338, 1.0, 0.5433], ["Si", 0.6669, 0.1669, 0.5435], ["Si", 0.8338, 0.4997, 0.5435], ["Si", 1.0, 0.8326, 0.5438], ["Si", 0.9992, 0.3333, 0.5434], ["C", 0.1667, 0.5, 0.5297], ["C", 0.3333, 0.8333, 0.5297], ["C", 0.1667, 1.0, 0.5297], ["C", 0.3333, 0.3333, 0.5297], ["C", 0.5, 0.6667, 0.5297], ["C", 0.5, 0.1667, 0.5297], ["C", 0.6667, 0.5, 0.5297], ["C", 0.8333, 0.8333, 0.5297], ["C", 0.6667, 1.0, 0.5297], ["C", 0.8333, 0.3333, 0.5297], ["C", 0.0, 0.6667, 0.5297], ["C", 0.0, 0.1667, 0.5297], ["Si", 0.1667, 0.5, 0.4883], ["Si", 0.3333, 0.8333, 0.4883], ["Si", 0.1667, 1.0, 0.4883], ["Si", 0.3333, 0.3333, 0.4883], ["Si", 0.5, 0.6667, 0.4883], ["Si", 0.5, 0.1667, 0.4883], ["Si", 0.6667, 0.5, 0.4883], ["Si", 0.8333, 0.8333, 0.4883], ["Si", 0.6667, 1.0, 0.4883], ["Si", 0.8333, 0.3333, 0.4883], ["Si", 0.0, 0.6667, 0.4883], ["Si", 0.0, 0.1667, 0.4883], ["C", 0.1667, 0.6667, 0.4746], ["C", 0.3333, 0.0, 0.4746], ["C", 0.1667, 0.1667, 0.4746], ["C", 0.3333, 0.5, 0.4746], ["C", 0.5, 0.8333, 0.4746], ["C", 0.5, 0.3333, 0.4746], ["C", 0.6667, 0.6667, 0.4746], ["C", 0.8333, 0.0, 0.4746], ["C", 0.6667, 0.1667, 0.4746], ["C", 0.8333, 0.5, 0.4746], ["C", 0.0, 0.8333, 0.4746], ["C", 0.0, 0.3333, 0.4746], ["Si", 0.1667, 0.6667, 0.4334], ["Si", 0.3333, 0.0, 0.4334], ["Si", 0.1667, 0.1667, 0.4334], ["Si", 0.3333, 0.5, 0.4334], ["Si", 0.5, 0.8333, 0.4334], ["Si", 0.5, 0.3333, 0.4334], ["Si", 0.6667, 0.6667, 0.4334], ["Si", 0.8333, 0.0, 0.4334], ["Si", 0.6667, 0.1667, 0.4334], ["Si", 0.8333, 0.5, 0.4334], ["Si", 0.0, 0.8333, 0.4334], ["Si", 0.0, 0.3333, 0.4334], ["C", 1.0, 0.5, 0.4198], ["C", 0.1667, 0.8333, 0.4198], ["C", 0.0, 0.0, 0.4198], ["C", 0.1667, 0.3333, 0.4198], ["C", 0.3333, 0.6667, 0.4198], ["C", 0.3333, 0.1667, 0.4198], ["C", 0.5, 0.5, 0.4198], ["C", 0.6667, 0.8333, 0.4198], ["C", 0.5, 1.0, 0.4198], ["C", 0.6667, 0.3333, 0.4198], ["C", 0.8333, 0.6667, 0.4198], ["C", 0.8333, 0.1667, 0.4198], ["Si", 1.0, 0.5, 0.3784], ["Si", 0.1667, 0.8333, 0.3784], ["Si", 0.0, 0.0, 0.3784], ["Si", 0.1667, 0.3333, 0.3784], ["Si", 0.3333, 0.6667, 0.3784], ["Si", 0.3333, 0.1667, 0.3784], ["Si", 0.5, 0.5, 0.3784], ["Si", 0.6667, 0.8333, 0.3784], ["Si", 0.5, 1.0, 0.3784], ["Si", 0.6667, 0.3333, 0.3784], ["Si", 0.8333, 0.6667, 0.3784], ["Si", 0.8333, 0.1667, 0.3784], ["C", 0.1667, 0.6667, 0.3646], ["C", 0.3333, 0.0, 0.3646], ["C", 0.1667, 0.1667, 0.3646], ["C", 0.3333, 0.5, 0.3646], ["C", 0.5, 0.8333, 0.3646], ["C", 0.5, 0.3333, 0.3646], ["C", 0.6667, 0.6667, 0.3646], ["C", 0.8333, 0.0, 0.3646], ["C", 0.6667, 0.1667, 0.3646], ["C", 0.8333, 0.5, 0.3646], ["C", 0.0, 0.8333, 0.3646], ["C", 0.0, 0.3333, 0.3646], ["H", 0.1667, 0.6667, 0.3413], ["H", 0.3333, 0.0, 0.3413], ["H", 0.1667, 0.1667, 0.3413], ["H", 0.3333, 0.5, 0.3413], ["H", 0.5, 0.8333, 0.3413], ["H", 0.5, 0.3333, 0.3413], ["H", 0.6667, 0.6667, 0.3413], ["H", 0.8333, 0.0, 0.3413], ["H", 0.6667, 0.1667, 0.3413], ["H", 0.8333, 0.5, 0.3413], ["H", 0.0, 0.8333, 0.3413], ["H", 0.0, 0.3333, 0.3413], ["Si", 0.0018, 0.5007, 0.9997], ["Si", 0.1682, 0.8403, 0.0004], ["Si", 0.9915, 0.9915, 0.0003], ["Si", 0.1667, 0.3352, 0.0081], ["Si", 0.3323, 0.6741, 0.9964], ["Si", 0.331, 0.1689, 0.0009], ["Si", 0.5047, 0.4973, 0.9968], ["Si", 0.6665, 0.829, 0.9988], ["Si", 0.4991, 0.0076, 0.9999], ["Si", 0.6719, 0.3343, 0.9989], ["Si", 0.8404, 0.6664, 0.9994], ["Si", 0.8302, 0.1591, 0.0004], ["C", 0.1672, 0.6687, 0.0129], ["C", 0.3334, 0.0044, 0.0146], ["C", 0.162, 0.165, 0.0141], ["C", 0.3368, 0.5039, 0.0107], ["C", 0.5003, 0.836, 0.0119], ["C", 0.502, 0.3331, 0.0128], ["C", 0.668, 0.6636, 0.0125], ["C", 0.8297, 0.995, 0.0143], ["C", 0.6685, 0.1682, 0.0139], ["C", 0.8355, 0.4989, 0.0136], ["C", 0.0003, 0.8332, 0.0147], ["C", 0.9983, 0.332, 0.014], ["Si", 0.1668, 0.6676, 0.0543], ["Si", 0.3338, 0.0009, 0.0552], ["Si", 0.1653, 0.1653, 0.0559], ["Si", 0.335, 0.5019, 0.0548], ["Si", 0.4999, 0.8342, 0.0538], ["Si", 0.5016, 0.3336, 0.0543], ["Si", 0.6673, 0.6658, 0.054], ["Si", 0.8316, 0.9979, 0.055], ["Si", 0.6665, 0.1666, 0.0548], ["Si", 0.8336, 0.5, 0.0546], ["Si", 0.9992, 0.8326, 0.0551], ["Si", 0.9988, 0.3329, 0.0558], ["C", 0.1667, 0.5, 0.0686], ["C", 0.3333, 0.8333, 0.0686], ["C", 0.1667, 1.0, 0.0686], ["C", 0.3333, 0.3333, 0.0686], ["C", 0.5, 0.6667, 0.0686], ["C", 0.5, 0.1667, 0.0686], ["C", 0.6667, 0.5, 0.0686], ["C", 0.8333, 0.8333, 0.0686], ["C", 0.6667, 1.0, 0.0686], ["C", 0.8333, 0.3333, 0.0686], ["C", 0.0, 0.6667, 0.0686], ["C", 0.0, 0.1667, 0.0686], ["Si", 0.1667, 0.5, 0.1099], ["Si", 0.3333, 0.8333, 0.1099], ["Si", 0.1667, 1.0, 0.1099], ["Si", 0.3333, 0.3333, 0.1099], ["Si", 0.5, 0.6667, 0.1099], ["Si", 0.5, 0.1667, 0.1099], ["Si", 0.6667, 0.5, 0.1099], ["Si", 0.8333, 0.8333, 0.1099], ["Si", 0.6667, 1.0, 0.1099], ["Si", 0.8333, 0.3333, 0.1099], ["Si", 0.0, 0.6667, 0.1099], ["Si", 0.0, 0.1667, 0.1099], ["C", 0.1667, 0.6667, 0.1237], ["C", 0.3333, 0.0, 0.1237], ["C", 0.1667, 0.1667, 0.1237], ["C", 0.3333, 0.5, 0.1237], ["C", 0.5, 0.8333, 0.1237], ["C", 0.5, 0.3333, 0.1237], ["C", 0.6667, 0.6667, 0.1237], ["C", 0.8333, 0.0, 0.1237], ["C", 0.6667, 0.1667, 0.1237], ["C", 0.8333, 0.5, 0.1237], ["C", 0.0, 0.8333, 0.1237], ["C", 0.0, 0.3333, 0.1237], ["Si", 0.1667, 0.6667, 0.1649], ["Si", 0.3333, 0.0, 0.1649], ["Si", 0.1667, 0.1667, 0.1649], ["Si", 0.3333, 0.5, 0.1649], ["Si", 0.5, 0.8333, 0.1649], ["Si", 0.5, 0.3333, 0.1649], ["Si", 0.6667, 0.6667, 0.1649], ["Si", 0.8333, 0.0, 0.1649], ["Si", 0.6667, 0.1667, 0.1649], ["Si", 0.8333, 0.5, 0.1649], ["Si", 0.0, 0.8333, 0.1649], ["Si", 0.0, 0.3333, 0.1649], ["C", 1.0, 0.5, 0.1785], ["C", 0.1667, 0.8333, 0.1785], ["C", 0.0, 0.0, 0.1785], ["C", 0.1667, 0.3333, 0.1785], ["C", 0.3333, 0.6667, 0.1785], ["C", 0.3333, 0.1667, 0.1785], ["C", 0.5, 0.5, 0.1785], ["C", 0.6667, 0.8333, 0.1785], ["C", 0.5, 1.0, 0.1785], ["C", 0.6667, 0.3333, 0.1785], ["C", 0.8333, 0.6667, 0.1785], ["C", 0.8333, 0.1667, 0.1785], ["Si", 1.0, 0.5, 0.2199], ["Si", 0.1667, 0.8333, 0.2199], ["Si", 0.0, 0.0, 0.2199], ["Si", 0.1667, 0.3333, 0.2199], ["Si", 0.3333, 0.6667, 0.2199], ["Si", 0.3333, 0.1667, 0.2199], ["Si", 0.5, 0.5, 0.2199], ["Si", 0.6667, 0.8333, 0.2199], ["Si", 0.5, 1.0, 0.2199], ["Si", 0.6667, 0.3333, 0.2199], ["Si", 0.8333, 0.6667, 0.2199], ["Si", 0.8333, 0.1667, 0.2199], ["C", 0.1667, 0.6667, 0.2336], ["C", 0.3333, 0.0, 0.2336], ["C", 0.1667, 0.1667, 0.2336], ["C", 0.3333, 0.5, 0.2336], ["C", 0.5, 0.8333, 0.2336], ["C", 0.5, 0.3333, 0.2336], ["C", 0.6667, 0.6667, 0.2336], ["C", 0.8333, 0.0, 0.2336], ["C", 0.6667, 0.1667, 0.2336], ["C", 0.8333, 0.5, 0.2336], ["C", 0.0, 0.8333, 0.2336], ["C", 0.0, 0.3333, 0.2336], ["H", 0.1667, 0.6667, 0.257], ["H", 0.3333, 0.0, 0.257], ["H", 0.1667, 0.1667, 0.257], ["H", 0.3333, 0.5, 0.257], ["H", 0.5, 0.8333, 0.257], ["H", 0.5, 0.3333, 0.257], ["H", 0.6667, 0.6667, 0.257], ["H", 0.8333, 0.0, 0.257], ["H", 0.6667, 0.1667, 0.257], ["H", 0.8333, 0.5, 0.257], ["H", 0.0, 0.8333, 0.257], ["H", 0.0, 0.3333, 0.257], ["Y", 0.9891, 0.8035, 0.661], ["O", 0.7355, 0.8597, 0.7913], ["O", 0.1575, 0.7666, 0.7506], ["O", 0.6179, 0.5541, 0.7529], ["Y", 0.8007, 0.3288, 0.7944], ["La", 0.2055, 0.5293, 0.665], ["O", 0.0699, 0.5328, 0.7085], ["O", 0.936, 0.7575, 0.8946], ["La", 0.5323, 0.8821, 0.9325], ["La", 0.5879, 0.876, 0.6676], ["O", 0.5116, 0.4896, 0.9612], ["Y", 0.9237, 0.5917, 0.7359], ["La", 0.6215, 0.5087, 0.6676], ["O", 0.3273, 0.8313, 0.9012], ["O", 0.6827, 0.8212, 0.6324], ["O", 0.4946, 0.0298, 0.9645], ["O", 0.3889, 0.1413, 0.8468], ["O", 0.9824, 0.2765, 0.7881], ["Y", 0.4088, 0.1727, 0.7974], ["O", 0.157, 0.9952, 0.6889], ["La", 0.0057, 0.2915, 0.7318], ["Y", 0.1048, 0.753, 0.8012], ["O", 0.8603, 0.6647, 0.9642], ["O", 0.8451, 0.3355, 0.8433], ["La", 0.7012, 0.6477, 0.9303], ["La", 0.2245, 0.4609, 0.8001], ["O", 0.6487, 0.1481, 0.9075], ["Y", 0.8555, 0.3087, 0.9342], ["O", 0.6645, 0.3425, 0.6337], ["O", 0.9883, 0.0605, 0.8486], ["O", 0.9281, 0.8147, 0.7557], ["O", 0.9968, 0.9874, 0.6352], ["Y", 0.1217, 0.1498, 0.9381], ["O", 0.5988, 0.7515, 0.8969], ["O", 0.5885, 0.1115, 0.7903], ["La", 0.5855, 0.1129, 0.7314], ["O", 0.0941, 0.138, 0.7479], ["Y", 0.1538, 0.1741, 0.6608], ["La", 0.7081, 0.7784, 0.7345], ["La", 0.9833, 0.033, 0.7941], ["O", 0.177, 0.8398, 0.636], ["O", 0.2557, 0.459, 0.8537], ["La", 0.7458, 0.8327, 0.8561], ["O", 0.3126, 0.721, 0.8045], ["O", 0.2576, 0.4961, 0.7505], ["O", 0.3414, 0.3361, 0.7928], ["La", 0.7942, 0.2896, 0.6654], ["O", 0.9072, 0.5608, 0.7856], ["O", 0.8049, 0.3392, 0.7437], ["O", 0.5317, 0.6567, 0.6961], ["O", 0.128, 0.7236, 0.8491], ["Y", 0.8877, 0.5685, 0.8663], ["Y", 0.5454, 0.8858, 0.796], ["O", 0.9856, 0.9854, 0.9652], ["O", 0.8926, 0.7438, 0.8301], ["La", 0.4627, 0.406, 0.8542], ["O", 0.383, 0.1485, 0.7481], ["O", 0.2463, 0.1269, 0.9038], ["O", 0.3309, 0.6891, 0.961], ["O", 0.1614, 0.3401, 0.633], ["O", 0.8443, 0.6673, 0.6975], ["La", 0.1102, 0.6966, 0.932], ["Y", 0.3679, 0.0285, 0.6653], ["O", 0.4818, 0.4947, 0.6329], ["O", 0.3114, 0.1804, 0.9656], ["O", 0.6821, 0.3343, 0.9627], ["La", 0.6109, 0.1588, 0.8586], ["O", 0.5122, 0.0063, 0.6348], ["O", 0.6237, 0.3821, 0.8155], ["O", 0.578, 0.9288, 0.8448], ["La", 0.3444, 0.72, 0.861], ["La", 0.4814, 0.207, 0.9321], ["O", 0.527, 0.8592, 0.7482], ["O", 0.5545, 0.2227, 0.6891], ["O", 0.6444, 0.4449, 0.8869], ["O", 0.1797, 0.984, 0.7984], ["O", 0.1764, 0.86, 0.9656], ["Y", 0.7191, 0.612, 0.7979], ["O", 0.1985, 0.3323, 0.6953], ["O", 0.5703, 0.6259, 0.8316], ["O", 0.8292, 0.1553, 0.6341], ["Y", 0.1535, 0.9726, 0.7381], ["O", 0.9752, 0.481, 0.8984], ["O", 0.8347, 0.1545, 0.9655], ["Y", 0.3061, 0.7109, 0.7314], ["O", 0.7708, 0.1016, 0.702], ["O", 0.8175, 0.65, 0.6338], ["La", 0.1408, 0.9584, 0.8658], ["O", 0.6645, 0.8158, 0.9631], ["O", 0.0061, 0.2358, 0.9142], ["La", 0.3763, 0.37, 0.7383], ["O", 0.9988, 0.4905, 0.636], ["O", 0.005, 0.4881, 0.9641], ["O", 0.3608, 0.6914, 0.634], ["O", 0.3861, 0.8751, 0.6955], ["La", 0.0202, 0.2948, 0.8683], ["O", 0.3254, 0.1689, 0.6351]]}, "definitions": "The barrier for holes is the channel's valence edge less the insulator's, and that for electrons is the insulator's conduction edge less the channel's. By our own rule, the glass's valence edge passes over one filled level for every 20 anions, which in oxides usually puts it 0.2 to 0.7 eV under the highest, and with nitrogen can put it further. Its conduction edge passes over up to as many empty levels that are spread over fewer than ten atoms.", "notes_on_the_results": {"caveats": ["Half or more of this design's stacks partly crystallised, so its mean barriers aren't those of a wholly amorphous insulator."]}, "run_times": ["r²SCAN and HSE06 on the channel's crystal (8 atoms): 8 s on 16 vCPUs (Intel Xeon).", "melt, quench and vibrations of the glass with PET-MAD, 6 runs (95 atoms): 1,026 to 1,241 s each on 4 vCPUs (AMD EPYC, Intel Xeon).", "r²SCAN relaxation of the glass in the DFT code, 6 runs (95 atoms): 117 to 526 s each on 16 vCPUs (AMD EPYC).", "levels of the glass in the DFT code, once with HSE06 and twice with dielectric-dependent PBE0, 6 runs (95 atoms): 269 to 451 s each on 16 vCPUs (AMD EPYC).", "melt and quench of the insulator on the channel with PET-MAD, 10 runs (265 atoms): 1,168 to 1,535 s each on 16 vCPUs (AMD EPYC).", "r²SCAN relaxation of the stack in the DFT code, 10 runs (361 atoms): 256 to 738 s each on 16 vCPUs (AMD EPYC, Intel Xeon)."]}